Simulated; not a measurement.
{"formula": "MgCd2ZnSe4", "space_group": "I-4", "property": "dielectric response", "method": {"name": "r²SCAN perturbation theory for the field, and r²SCAN+rVV10 finite displacements for the vibrations, at 0 K", "program": "dft", "known_error": "In our tests against measurements, in r²SCAN, electronic permittivities of main-group and closed-shell compounds were typically 4% too high (65 crystals), and static ones under 20 were 4% off (85, mostly measured at room temperature)."}, "notes": ["The indices and the reflectance, at normal incidence, hold well below the gap and above the vibrations, and the polarisability is by Clausius and Mossotti's relation. A single permittivity is a mean over directions, and the single index and the reflectance follow from the mean electronic permittivity. The principal indices are listed lowest first, and the birefringence is their spread.", "Tensors have x along a and y in the plane of a and b, and a Born tensor is that of the atom at its site's listed position, with a row for each direction of the field. An element's sites are numbered in the structure's order.", "The listed frequencies are harmonic, at Γ and transverse, with each degenerate set given once. Stability away from Γ wasn't calculated.", "The static permittivity is for a cell that keeps its shape, so it leaves out any part from a piezoelectric strain.", "The remaining notes are on the crystal's structure and ground state.", "The gap in r²SCAN+rVV10 is typically 20 to 30% too narrow, by our tests."], "values": {"static_permittivity": 8.82, "electronic_permittivity": 5.78, "ionic_permittivity": 3.04, "refractive_index": 2.4, "principal_refractive_indices": [2.393, 2.409, 2.409], "birefringence": 0.016, "reflectance_below_the_gap": 0.17, "electronic_polarisability_Å3_per_formula_unit": 30.7, "static_permittivity_tensor": [[8.83, 0, 0], [0, 8.83, 0], [0, 0, 8.8]], "electronic_permittivity_tensor": [[5.8, 0, 0], [0, 5.8, 0], [0, 0, 5.73]], "born_charges_e": [{"site": "Mg", "mean": 1.91, "tensor": [[1.88, 0.03, 0], [-0.03, 1.88, 0], [0, 0, 1.98]]}, {"site": "Cd1", "mean": 2.17, "tensor": [[2.08, -0.04, 0], [0.04, 2.08, 0], [0, 0, 2.34]]}, {"site": "Cd2", "mean": 2.19, "tensor": [[2.29, 0.17, 0], [-0.17, 2.29, 0], [0, 0, 1.98]]}, {"site": "Zn", "mean": 2.08, "tensor": [[2.1, -0.2, 0], [0.2, 2.1, 0], [0, 0, 2.02]]}, {"site": "Se", "mean": -2.09, "tensor": [[-2.09, 0.13, -0.07], [0.11, -2.09, 0.07], [-0.05, 0.05, -2.08]]}], "infrared_active_frequencies_cm-1": [50, 61, 70, 84, 157, 172, 181, 183, 200, 210, 283, 296], "permittivity_that_each_adds": [0.01, 0.01, 0.11, 0.11, 0.5, 0.32, 0.53, 0.29, 0.45, 0.12, 0.41, 0.19], "other_optical_frequencies_cm-1": [167, 170, 184], "highest_polar_longitudinal_frequency_cm-1": 313}, "structure": {"cell": {"a": 5.947, "c": 11.84}, "sites": [["Mg", "2a", 0, 0, 0], ["Cd", "2b", 0, 0, 0.5], ["Cd", "2c", 0, 0.5, 0.25], ["Zn", "2d", 0, 0.5, 0.75], ["Se", "8g", 0.2298, 0.258, 0.8716]], "relaxed_in": "r²SCAN+rVV10", "starting_structure": "a calculated one from the Open Quantum Materials Database"}, "ground_state": {"method": "r²SCAN+rVV10", "program": "dft", "energy_above_hull_meV_per_atom": 12, "magnetic_order": "none"}, "notes_on_the_results": {"notes": ["Of the 3.04 that the ions add to the mean permittivity, 0.53 comes from the vibration at 181 cm⁻¹ (kinetic energy 65% Se and 30% Cd), 0.50 from that at 157 cm⁻¹ (52% Cd, 31% Se and 13% Zn) and 0.45 from that at 200 cm⁻¹ (56% Se and 41% Zn). The lowest vibration that adds 0.1 or more is at 70 cm⁻¹ (45% Cd, 40% Se and 11% Mg), and adds 0.11. The polar vibrations' mean frequency, weighted by what each adds and taken over inverse squares, is 162 cm⁻¹. That leaves out those under 70 cm⁻¹, which together add only 0.02.", "The lowest optical vibration's kinetic energy is 60% Cd and 32% Se, and the highest one's 81% Mg and 18% Se."]}, "run_times": {"this_property": ["r²SCAN+rVV10 finite-difference Γ-point phonons with their ground state (8 atoms, 75 k-points): 3.9 min on 16 vCPUs (AMD EPYC).", "r²SCAN DFPT permittivity and Born charges with their ground state, 2 runs (8 atoms): 3.5 min (75 k-points, 192-point k-mesh for the field's response in a reduced basis) and 6.9 min (245 k-points, 864-point k-mesh for the field's response in a reduced basis) on 16 vCPUs (AMD EPYC).", "Together these used 3.8 vCPU-hours."]}}